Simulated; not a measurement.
{"formula": "GeAsSe", "space_group": "Pnna", "property": "a dopant's or impurity's charge states, levels and formation energy", "of": {"defect": "interstitial Mo"}, "series": ["Guests between the atoms in GeAsSe (Pnna)", "Mo between the atoms in different crystals"], "results": {"r²SCAN+rVV10": {"method": {"name": "r²SCAN+rVV10 supercell at one k-point, searched from several starting structures in PBEsol, corrected for its size, and set against HSE06's band edges", "program": "VASP 6.6.1 for the supercells and the alignment of the band edges, and our DFT code for the host's permittivities, gap in HSE06 and competing phases, with our own scripts for the search, the relaxations and the size correction", "known_error": "As it's run here, against 10 measured levels of interstitials (all in Si or Ge), this method was 0.08 eV off on average, or 7% of the gap (18% at worst), where guessing mid-gap is 27% off. Any that it didn't find in the gap (2) count as at its edge. That passed our mark. As it's run here, against 33 measured levels of 4d and 5d metals on a site (21 in Si or Ge), this method was 0.18 eV off on average, or 14% of the gap (35% at worst), and mostly too high, where guessing mid-gap is 26% off. Any that it didn't find in the gap (5) count as at its edge. That passed our mark. The tests of the method as it's run here weren't blind: the calculation, and our rules for which values count, were refined after results on those cases had been seen, though nothing was fitted to them. Formation energies were checked only for 8 interstitial 3d metals in Si, and were 0.43 eV (16%) from measured ones on average, and mostly too low.", "formation_energies": "They are VASP's, and aren't shifted to our DFT code's, since no repeat in that code gave one. Only one of the host's elements is set by our DFT code's formation energy of the host. VASP's PAW files here are lighter, and on 247 binary compounds such files' formation energies differed from our DFT code's by 2% on average, but by up to 0.6 eV an ion in oxides."}, "values": {"stable_charges": null, "transition_levels": null, "formation_energy_with_fermi_level_at_valence_band_top_eV": null, "formation_energy_with_fermi_level_in_mid_gap_eV": null}}, "HSE06": {"method": {"name": "HSE06 supercell at one k-point, with the atoms relaxed from where r²SCAN+rVV10 left them after a search in PBEsol, and corrected for its size", "program": "Our DFT code, after the semilocal runs in VASP 6.6.1, with our own scripts for the search, the relaxations and the size correction", "known_error": "As it's run here, against 9 measured levels of interstitials (all in Si or Ge), this method was 0.13 eV off on average, or 12% of the gap (28% at worst), where guessing mid-gap is 26% off. Any that it didn't find in the gap (2) count as at its edge. That missed our pass mark, since it lacked over a fifth of the levels. It gave no value for 1 more. As it's run here, against 33 measured levels of 4d and 5d metals on a site (21 in Si or Ge), this method was 0.12 eV off on average, or 10% of the gap (32% at worst), and mostly too high, where guessing mid-gap is 26% off. Any that it didn't find in the gap (6) count as at its edge. That passed our mark. The tests of the method as it's run here weren't blind: the calculation, and our rules for which values count, were refined after results on those cases had been seen, though nothing was fitted to them."}, "values": {"stable_charges": null, "transition_levels": null}}, "DD-RSH-CAM": {"method": {"name": "DD-RSH-CAM supercell at one k-point, with the atoms relaxed from where r²SCAN+rVV10 left them after a search in PBEsol, and corrected for its size", "program": "Our DFT code, after the semilocal runs in VASP 6.6.1, with our own scripts for the search, the relaxations and the size correction", "known_error": "As it's run here, against 9 measured levels of interstitials (all in Si or Ge), this method was 0.23 eV off on average, or 20% of the gap (54% at worst), and mostly too high, where guessing mid-gap is 26% off. Any that it didn't find in the gap (2) count as at its edge. That missed our pass mark, since it lacked over a fifth of the levels. It gave no value for 1 more. As it's run here, against 31 measured levels of 4d and 5d metals on a site (21 in Si or Ge), this method was 0.17 eV off on average, or 13% of the gap (32% at worst), and mostly too high, where guessing mid-gap is 25% off. Any that it didn't find in the gap (6) count as at its edge. That passed our mark. It gave no value for 2 more. The tests of the method as it's run here weren't blind: the calculation, and our rules for which values count, were refined after results on those cases had been seen, though nothing was fitted to them."}, "values": {"stable_charges": null, "transition_levels": null}}}, "explaining_quantities": {"about": "These are for the first supercell, and the charges that came out stable, except those whose energy is only an estimate. Each functional relaxes from the last one's structure, and stops once it's predicted to gain under 8 meV more (16 in r²SCAN, after its first step), so distances may be a few hundredths of an Å off its own minimum, or still the last one's. One k-point can split bonds that should be equal, by as much as 6% for a soft centre in a narrow gap, and so a splitting of that size doesn't show a real distortion. A guest's move off its site may be false too. Orbitals are Kohn–Sham ones at the supercell's one k-point, which misses the band edges, and count from that functional's own valence-band top with no correction for the cell's charge, so they aren't transition levels. The nearest atoms needn't all be bonded.", "host_band_edges_on_r²SCAN+rVV10's_structure_with_the_mean_potentials_aligned": {"r²SCAN+rVV10": {"valence_band_top_eV": 0.0}, "HSE06": {"valence_band_top_eV": -0.23}}, "r²SCAN+rVV10": {"moments_and_shares": "within VASP's atomic spheres", "by_charge": {"+4": {"is_settled": false, "nearest_atoms_Å": {"Se": [2.43, 2.44, 2.5, 2.5]}, "largest_move_of_a_host_atom_Å": 0.35, "the_cell's_moment_μB": 2, "moment_on_the_guest_μB": 1.71, "highest_filled_orbital": {"eV": -0.09, "percent_on_the_guest": 2}, "lowest_empty_orbital": {"eV": 0.81, "percent_on_the_guest": 59}}, "+2": {"is_settled": false, "nearest_atoms_Å": {"Ge": [2.57, 2.66], "Se": [2.63, 2.65, 2.66, 2.71], "As": [2.85, 3.18]}, "largest_move_of_a_host_atom_Å": 0.38, "the_cell's_moment_μB": 2, "moment_on_the_guest_μB": 1.72, "highest_filled_orbital": {"eV": 0.41, "percent_on_the_guest": 51}, "lowest_empty_orbital": {"eV": 1.21, "percent_on_the_guest": 60}}, "+1": {"is_settled": false, "nearest_atoms_Å": {"Ge": [2.43, 2.56], "Se": [2.65, 2.69, 2.72, 2.74], "As": [2.73]}, "largest_move_of_a_host_atom_Å": 0.44, "the_cell's_moment_μB": 1, "moment_on_the_guest_μB": 0.94, "highest_filled_orbital": {"eV": 0.69, "percent_on_the_guest": 59}, "lowest_empty_orbital": {"eV": 1.48, "percent_on_the_guest": 61}}, "0": {"is_settled": false, "nearest_atoms_Å": {"Ge": [2.48, 2.54], "Se": [2.54, 2.69, 2.77, 2.77], "As": [2.65]}, "largest_move_of_a_host_atom_Å": 0.9, "the_cell's_moment_μB": 2, "moment_on_the_guest_μB": 1.68, "highest_filled_orbital": {"eV": 0.63, "percent_on_the_guest": 19}, "lowest_empty_orbital": {"eV": 1.6, "percent_on_the_guest": 47}}, "-1": {"is_settled": false, "nearest_atoms_Å": {"Ge": [2.46, 2.51], "Se": [2.52, 2.65, 2.73, 2.77], "As": [2.68]}, "the_cell's_moment_μB": 1, "moment_on_the_guest_μB": 0.95, "highest_filled_orbital": {"eV": 1.19, "percent_on_the_guest": 56}, "lowest_empty_orbital": {"eV": 1.78, "percent_on_the_guest": 16}}, "-2": {"is_settled": false, "nearest_atoms_Å": {"Ge": [2.48, 2.64], "As": [2.49, 2.59, 2.72, 2.81], "Se": [2.56]}, "largest_move_of_a_host_atom_Å": 1.03, "the_cell's_moment_μB": 2, "moment_on_the_guest_μB": 1.5, "highest_filled_orbital": {"eV": 0.9, "percent_on_the_guest": 42}, "lowest_empty_orbital": {"eV": 1.51, "percent_on_the_guest": 38}}, "-3": {"is_settled": false, "nearest_atoms_Å": {"Ge": [2.46, 2.6], "As": [2.47, 2.56, 2.61, 2.84], "Se": [2.56]}, "largest_move_of_a_host_atom_Å": 1.06, "the_cell's_moment_μB": 1, "highest_filled_orbital": {"eV": 1.08, "percent_on_the_guest": 54}, "lowest_empty_orbital": {"eV": 1.88, "percent_on_the_guest": 12}}, "-4": {"is_settled": false, "nearest_atoms_Å": {"Ge": [2.47, 2.49, 2.49, 2.5], "As": [2.52, 2.61], "Se": [2.86, 2.87]}, "largest_move_of_a_host_atom_Å": 1.04, "the_cell's_moment_μB": 0, "highest_filled_orbital": {"percent_on_the_guest": 7}, "lowest_empty_orbital": {"eV": 1.85, "percent_on_the_guest": 14}}}}, "HSE06": {"moments_and_shares": "Hirshfeld's and Voronoi's, in our DFT code", "by_charge": {"+3": {"is_settled": false, "nearest_atoms_Å": {"Se": [2.56, 2.58, 2.63, 2.7, 2.76, 2.87]}, "the_cell's_moment_μB": 3, "moment_on_the_guest_μB": 2.54, "highest_filled_orbital": {"eV": -0.09, "percent_on_the_guest": 3}, "lowest_empty_orbital": {"eV": 1.49, "percent_on_the_guest": 27}}, "+2": {"is_settled": false, "nearest_atoms_Å": {"Ge": [2.57, 2.68], "Se": [2.62, 2.63, 2.65, 2.68], "As": [2.82, 3.11]}, "largest_move_of_a_host_atom_Å": 0.42, "the_cell's_moment_μB": 2, "moment_on_the_guest_μB": 1.71, "highest_filled_orbital": {"eV": 0.38, "percent_on_the_guest": 39}, "lowest_empty_orbital": {"eV": 1.78, "percent_on_the_guest": 38}}, "+1": {"is_settled": false, "nearest_atoms_Å": {"Ge": [2.41, 2.55], "Se": [2.63, 2.69, 2.69, 2.71], "As": [2.72]}, "largest_move_of_a_host_atom_Å": 0.48, "the_cell's_moment_μB": 1, "moment_on_the_guest_μB": 0.9, "highest_filled_orbital": {"eV": 0.64, "percent_on_the_guest": 45}, "lowest_empty_orbital": {"percent_on_the_guest": 38}}, "0": {"is_settled": false, "nearest_atoms_Å": {"Ge": [2.46, 2.53], "Se": [2.54, 2.66, 2.75, 2.77], "As": [2.64]}, "largest_move_of_a_host_atom_Å": 0.9, "the_cell's_moment_μB": 2, "highest_filled_orbital": {"eV": 0.71, "percent_on_the_guest": 11}, "lowest_empty_orbital": {"eV": 2.13, "percent_on_the_guest": 28}}, "-1": {"is_settled": false, "nearest_atoms_Å": {"Ge": [2.43, 2.49], "Se": [2.52, 2.64, 2.69, 2.75], "As": [2.67]}, "largest_move_of_a_host_atom_Å": 0.91, "the_cell's_moment_μB": 1, "moment_on_the_guest_μB": 0.9, "highest_filled_orbital": {"eV": 1.19, "percent_on_the_guest": 43}, "lowest_empty_orbital": {"eV": 2.29}}, "-4": {"is_settled": false, "nearest_atoms_Å": {"Ge": [2.46, 2.48, 2.49, 2.49], "As": [2.5, 2.59], "Se": [2.82, 2.84]}, "largest_move_of_a_host_atom_Å": 1.04, "the_cell's_moment_μB": 0, "highest_filled_orbital": {"eV": 1.17, "percent_on_the_guest": 2}, "lowest_empty_orbital": {"eV": 2.34, "percent_on_the_guest": 7}}}}, "DD-RSH-CAM": {"moments_and_shares": "Hirshfeld's and Voronoi's, in our DFT code", "by_charge": {"+3": {"is_settled": false, "nearest_atoms_Å": {"Se": [2.57, 2.58, 2.63, 2.71, 2.76, 2.82]}, "largest_move_of_a_host_atom_Å": 0.89, "the_cell's_moment_μB": 3, "moment_on_the_guest_μB": 2.6, "highest_filled_orbital": {"eV": -0.12, "percent_on_the_guest": 2}, "lowest_empty_orbital": {"eV": 1.65, "percent_on_the_guest": 27}}, "+2": {"is_settled": false, "nearest_atoms_Å": {"Ge": [2.59, 2.7], "Se": [2.61, 2.63, 2.65, 2.68], "As": [2.82, 3.13]}, "largest_move_of_a_host_atom_Å": 0.42, "the_cell's_moment_μB": 2, "moment_on_the_guest_μB": 1.78, "highest_filled_orbital": {"eV": 0.4, "percent_on_the_guest": 39}, "lowest_empty_orbital": {"eV": 2.02, "percent_on_the_guest": 35}}, "+1": {"is_settled": false, "nearest_atoms_Å": {"Ge": [2.45, 2.58], "Se": [2.67, 2.67, 2.68, 2.71], "As": [2.74, 3.05]}, "largest_move_of_a_host_atom_Å": 0.43, "the_cell's_moment_μB": 1, "moment_on_the_guest_μB": 0.95, "highest_filled_orbital": {"eV": 0.69, "percent_on_the_guest": 49}, "lowest_empty_orbital": {"eV": 2.4, "percent_on_the_guest": 30}}, "0": {"is_settled": false, "nearest_atoms_Å": {"Ge": [2.47, 2.54], "Se": [2.54, 2.66, 2.74, 2.77], "As": [2.65]}, "largest_move_of_a_host_atom_Å": 0.9, "the_cell's_moment_μB": 2, "moment_on_the_guest_μB": 1.85, "highest_filled_orbital": {"eV": 0.72, "percent_on_the_guest": 11}, "lowest_empty_orbital": {"eV": 2.3, "percent_on_the_guest": 11}}, "-1": {"is_settled": false, "nearest_atoms_Å": {"Ge": [2.44, 2.49], "Se": [2.53, 2.65, 2.69, 2.74], "As": [2.67]}, "largest_move_of_a_host_atom_Å": 0.91, "the_cell's_moment_μB": 1, "moment_on_the_guest_μB": 1.0, "highest_filled_orbital": {"eV": 1.19, "percent_on_the_guest": 42}, "lowest_empty_orbital": {"eV": 2.45}}, "-2": {"is_settled": false, "nearest_atoms_Å": {"Ge": [2.49, 2.64], "As": [2.5, 2.59, 2.72, 2.8], "Se": [2.55]}, "largest_move_of_a_host_atom_Å": 1.02, "the_cell's_moment_μB": 2, "moment_on_the_guest_μB": 1.68, "highest_filled_orbital": {"eV": 0.91, "percent_on_the_guest": 8}, "lowest_empty_orbital": {"eV": 2.24, "percent_on_the_guest": 19}}, "-3": {"is_settled": false, "nearest_atoms_Å": {"Ge": [2.47, 2.57], "As": [2.47, 2.56, 2.61, 2.81], "Se": [2.56]}, "largest_move_of_a_host_atom_Å": 1.06, "the_cell's_moment_μB": 1, "moment_on_the_guest_μB": 0.98, "highest_filled_orbital": {"eV": 1.16, "percent_on_the_guest": 30}, "lowest_empty_orbital": {"eV": 2.54, "percent_on_the_guest": 4}}, "-4": {"is_settled": false, "nearest_atoms_Å": {"Ge": [2.46, 2.48, 2.49, 2.49], "As": [2.5, 2.58], "Se": [2.82, 2.84]}, "largest_move_of_a_host_atom_Å": 1.02, "the_cell's_moment_μB": 0, "highest_filled_orbital": {"eV": 1.18, "percent_on_the_guest": 2}, "lowest_empty_orbital": {"eV": 2.51, "percent_on_the_guest": 7}}}}}, "structure": {"host": {"relaxed_in": "r²SCAN+rVV10", "relaxed_by": "our DFT code", "cell": {"a": 5.086, "b": 10.189, "c": 11.909}, "sites": [["Ge", "4c", 0.25, 0, 0.2344], ["Ge", "4d", 0.7054, 0.25, 0.25], ["As", "8e", 0.0785, 0.5855, 0.8689], ["Se", "8e", 0.0714, 0.6565, 0.3899]], "starting_structure": "a measured one from the Crystallography Open Database"}, "defect_in_r²SCAN+rVV10": {"supercell_vectors_Å": [[10.172, 0.0, 0.0], [0.0, 10.189, 0.0], [0.0, 0.0, 11.909]], "the_16_nearest_atoms_from_the_guest_by_charge_Å": {"+4, not settled": [["Se", 0.71, 1.6, -1.68], ["Se", -0.77, -1.6, -1.67], ["Se", -1.63, 1.5, 1.16], ["Se", 1.52, -1.63, 1.14], ["Ge", -0.03, -0.01, -3.36], ["Ge", 2.5, -0.01, 2.7], ["Ge", -2.64, -0.12, 2.69], ["Se", 3.3, 1.49, 1.07], ["Ge", -0.15, 2.55, 2.93], ["Se", -3.42, -1.62, 1.05], ["Ge", 0.01, -2.68, 2.9], ["As", 0.83, 4.16, 1.37], ["As", 0.83, 0.8, 4.32], ["As", -0.97, -0.93, 4.3], ["As", -0.93, -4.32, 1.33], ["Se", 4.08, -1.57, -1.52]], "+2, not settled": [["Ge", 1.63, -1.36, 1.44], ["Se", -0.35, 0.48, -2.56], ["Se", 2.64, 0.15, -0.25], ["Ge", -1.28, 1.29, 1.95], ["Se", -2.64, 0.32, 0.07], ["Se", 0.41, -2.67, -0.18], ["As", -0.12, 2.82, 0.36], ["As", -0.13, -0.53, 3.13], ["Ge", -3.55, -1.36, 1.54], ["Ge", -0.86, -3.84, 1.6], ["As", -1.94, -2.26, 3.14], ["Ge", 3.84, 1.21, 1.59], ["Se", -1.96, -2.91, -2.66], ["Ge", -1.04, -1.29, -4.09], ["Ge", 1.62, 3.78, 1.8], ["Ge", 1.37, 1.29, -4.15]], "+1, not settled": [["Ge", -1.2, 1.13, 1.78], ["Ge", 1.66, -1.45, 1.3], ["Se", -2.64, 0.14, -0.03], ["Se", -0.32, 0.42, -2.64], ["Se", 2.7, 0.06, -0.32], ["As", 0.07, 2.73, -0.14], ["Se", 0.43, -2.69, -0.33], ["As", -0.15, -0.75, 3.0], ["Ge", -3.55, -1.52, 1.43], ["Ge", 1.64, 3.61, 1.51], ["Ge", -0.79, -4.0, 1.36], ["As", -1.92, -2.51, 2.95], ["Ge", 3.91, 1.09, 1.52], ["Se", 2.43, 2.04, 3.1], ["Ge", -1.02, -1.34, -4.16], ["Se", -1.95, -2.97, -2.75]], "0, not settled": [["Ge", -1.16, 0.69, 2.08], ["Ge", 1.15, -1.35, 1.82], ["Se", 2.48, 0.22, -0.51], ["As", -0.05, 2.64, -0.19], ["Se", -2.69, 0.01, 0.09], ["Se", 0.36, -2.75, -0.05], ["Se", -0.32, 0.16, -2.75], ["As", -0.53, -1.14, 3.65], ["Ge", 1.54, 3.45, 1.47], ["Ge", 3.79, 0.9, 1.37], ["Ge", -3.62, -1.7, 1.45], ["Se", 2.39, 1.88, 3.04], ["Ge", -0.9, -4.15, 1.47], ["Se", -1.97, -3.12, -2.76], ["Ge", 1.34, 1.03, -4.32], ["Ge", -1.07, -1.55, -4.26]], "-1, not settled": [["Ge", -1.14, 0.68, 2.07], ["Ge", 1.07, -1.31, 1.85], ["Se", 2.44, 0.38, -0.48], ["Se", -0.3, 0.16, -2.62], ["As", -0.05, 2.67, -0.25], ["Se", -2.73, 0.03, 0.14], ["Se", 0.34, -2.75, -0.09], ["As", -0.57, -1.12, 3.71], ["Ge", 1.48, 3.44, 1.48], ["Ge", 3.76, 0.9, 1.44], ["Ge", -3.65, -1.68, 1.51], ["Se", 2.35, 1.9, 3.09], ["Ge", -0.91, -4.11, 1.47], ["Ge", 1.32, 1.03, -4.23], ["Se", -1.97, -3.11, -2.74], ["Ge", -1.09, -1.5, -4.22]], "-2, not settled": [["Ge", -0.98, 0.88, 2.09], ["As", 2.28, 0.87, -0.48], ["Se", -0.06, -2.56, -0.2], ["As", 0.49, 2.53, -0.28], ["Ge", 1.5, -0.96, 1.95], ["As", -0.35, 0.35, -2.67], ["As", -2.77, 0.15, 0.42], ["Se", -0.28, -0.74, 3.7], ["As", -2.04, 2.17, -2.78], ["Ge", 3.67, 0.75, 1.83], ["Ge", -1.08, -3.88, 1.48], ["Ge", 1.62, 3.7, 1.54], ["Se", 2.57, -2.43, -2.62], ["Se", -2.8, -2.45, -2.54], ["Ge", -1.33, -1.43, -4.09], ["Ge", -3.86, -1.41, 1.92]], "-3, not settled": [["Ge", -0.99, 0.78, 2.12], ["As", 2.27, 0.86, -0.44], ["Se", -0.29, -2.53, -0.25], ["As", 0.45, 2.51, -0.29], ["Ge", 1.39, -0.97, 1.96], ["As", -0.36, 0.24, -2.58], ["As", -2.81, 0.11, 0.44], ["Se", -0.31, -0.8, 3.79], ["As", -2.05, 2.06, -2.73], ["Ge", 3.65, 0.67, 1.86], ["Ge", 1.57, 3.63, 1.58], ["Ge", -1.08, -3.9, 1.53], ["Se", 2.5, -2.51, -2.62], ["Ge", 1.42, 1.0, -4.18], ["Ge", -1.34, -1.51, -4.07], ["As", 3.14, 1.91, -2.69]], "-4, not settled": [["Ge", 2.43, 0.18, -0.39], ["Ge", -2.45, -0.19, -0.38], ["Ge", -0.23, 2.48, -0.12], ["Ge", 0.25, -2.48, -0.17], ["As", 0.87, 0.71, 2.25], ["As", -0.78, -1.06, 2.25], ["Se", -1.5, 1.42, -1.98], ["Se", 1.48, -1.43, -2.01], ["Se", 1.76, -3.51, 1.41], ["Se", -1.78, 3.52, 1.41], ["As", -1.75, 0.57, 3.83], ["Se", 3.46, 1.71, -1.93], ["As", 4.14, -0.79, 1.13], ["As", -4.17, 0.83, 1.13], ["Se", -3.61, -1.56, -1.99], ["As", -0.82, -4.17, -1.58]]}}}, "notes": {"on all the methods": ["Charges from +6 to −4 were calculated, in a supercell of 48 atoms whose images lie 10.2 Å apart. There, at one mean-value k-point, away from Γ, VASP relaxed 84 defect structures with PBEsol, and then, with r²SCAN+rVV10, the best at each charge that the defect held. A relaxation stops, often at its first step in the second functional, once it is predicted to gain under 4 meV more in the first or 8 meV in the second (16 after its first step), and that gain is counted. One that runs out of steps may have up to 50 meV left. The size correction (after Kumagai and Oba) uses a static permittivity of 7.4 to 12.9 by axis.", "Only its likeliest places were calculated, so a lower one may have been missed.", "A guest that takes a host atom's site, and leaves that atom between the others, can count as this defect too, but the search often misses such forms. The values aren't compared with those of the two as separate defects, which may cost less.", "Only the nearest neighbours are listed, so longer bonds may be left out.", "Every value leaves out spin–orbit coupling, which in r²SCAN+rVV10 narrows the host's gap by 0.02 eV (1%).", "The host was relaxed with its symmetry kept. On a coarser k-mesh that both codes took, VASP's gap with the supercell's PAW files differs from our DFT code's in HSE06 by −0.019 eV (−0.8%), and in DD-RSH-CAM by −0.036 eV (−1.5%).", "DD-RSH-CAM's share of exact exchange comes from the electronic permittivity in r²SCAN, and wasn't made self-consistent. Fitted to the screening in the random-phase approximation on r²SCAN's bands, its inverse range is 1.19 Å⁻¹.", "The search can miss a lower structure. In the quickest 59 settled defects of a random sample, twelve further random starting structures at each charge that they held lowered the least energy at some Fermi level by over 0.1 eV in 8, in r²SCAN's first supercell, and by up to 1.3 eV (26% of that gap). This record's search had no such random structures.", "To scale any error here, 0.1 eV is 4.4% of this crystal's gap in HSE06. The tests and other runs of ours that the methods' notes cite mostly used earlier builds of the programs."], "on r²SCAN+rVV10": ["At a charge of +3, HSE06's search found another spin lower, by up to 0.89 eV. That may not have been run or counted in r²SCAN, so its energy there may be too high, and a level wrong or missing.", "The band edges are HSE06's, by our DFT code, 2.3 eV apart, with the top placed by VASP. Aligned by the mean electrostatic potential, HSE06's valence-band top lies 0.23 eV below r²SCAN+rVV10's, and its conduction-band bottom 0.24 eV above r²SCAN+rVV10's, whose gap is 1.80 eV with the supercell's settings. Unless it is said below, a deep level stays put while those edges move, so its depth changes by that edge's shift.", "The defect's levels aren't settled, since at a charge of +6, +3, −2 and −4 a rearrangement reached the far half of the cell. Started from the same rearrangement, the perfect supercell gains nothing that matters in PBEsol, so the rearrangement is the defect's own, and reaches too far for this cell.", "The study goes on without counting those runs of the defect, so none of the numbers below is settled. As the Fermi level rises through the gap, the defect's charge goes from +4 to +2, then +1, then 0, then −1, then −2, then −3, then −4. (+4/+2) lies 0.10 eV above the valence-band top and 2.17 eV below the conduction-band bottom.", "At a charge of +4, with two unpaired electrons and 84% of the atoms' spin on one Mo, it has 4 Se at 2.43 to 2.50 Å. At a charge of +2, with two unpaired electrons and 89% of the atoms' spin on one Mo, it has 2 Ge at 2.57 to 2.66 Å, 4 Se at 2.63 to 2.71 Å and 1 As at 2.85 Å. At a charge of +1, with one unpaired electron and 85% of the atoms' spin on one Mo, it has 2 Ge at 2.43 to 2.56 Å, 4 Se at 2.65 to 2.74 Å and 1 As at 2.73 Å. At a charge of 0, with two unpaired electrons and 88% of the atoms' spin on one Mo, it has 2 Ge at 2.48 to 2.54 Å, 4 Se at 2.54 to 2.77 Å and 1 As at 2.65 Å, and one As atom has moved 0.9 Å away from it. At a charge of −1, with one unpaired electron and 84% of the atoms' spin on one Mo, it has 2 Ge at 2.46 to 2.51 Å, 4 Se at 2.52 to 2.77 Å and 1 As at 2.68 Å, and one As atom has moved 0.9 Å away from it.", "At a charge of 0 the defect can capture a hole from the valence-band top, which frees 1.23 eV. Its luminescence isn't settled, since its levels aren't, so these numbers are only for information. The atoms then move, by 12.4 amu^½ Å in mass-weighted distance, and give 0.65 eV to phonons, so the emission peaks at 0.58 eV. By the forces that set off that motion, the phonons' mean energy is 9 meV, and so the Huang–Rhys factor is 74. That makes the band 0.18 eV wide at half its height in the cold, and 0.43 eV at 300 K. The two states' parabolas cross 0.13 eV up, which is the classical barrier to capture without light. Any error in HSE06's gap passes into these energies.", "At a charge of +6, +5, +4, +3, +2, 0, −2 and −4 at least one starting structure didn't settle, or moved atoms too far out for this cell, and is left out. Where Mo has a partly filled d or f shell, its levels are less sure, since r²SCAN misplaces such a shell. The spin isn't settled, since with three unpaired electrons the charge of −1 lies only about 0.12 eV higher than with one; and with no unpaired electrons the charge of −2 lies only about 0.05 eV higher than with two. That near the valence-band top, and at so high a charge, (+4/+2) may not lie in the gap at all, given the error of the correction for the cell's size. That near the conduction-band bottom, and at so high a charge, (−2/−3) and (−3/−4) may not lie in the gap at all, given the error of the correction for the cell's size.", "These further numbers aren't settled. States at a charge of +6, +3, −2 and −4 aren't counted, since a rearrangement reached the far half of the cell. If they are counted, then by r²SCAN+rVV10's own states, at +6, +5, +4, +3, +2, +1, 0, −1, −2, −3 and −4, (+3/+2) lies 0.69 eV above the valence-band top, (−1/−2) lies 0.39 eV below the conduction-band bottom, (−2/−4) lies 0.22 eV below the conduction-band bottom and the uncounted state at a charge of +6 misses being stable by 1.64 eV.", "The chemical potentials rest on energies at 0 K in r²SCAN+rVV10, by our DFT code, of the elements, the host and any competing phases, each relaxed within its symmetry and searched for lower magnetic states in small cells. Those phases were picked from lists of known and predicted crystals by earlier calculations and learned potentials' estimates, so one may have been missed. Unmeasured cells that seem to be only the host with a little of the guest weren't counted."], "on HSE06": ["The defect's levels aren't settled, since at a charge of +6, +3, −2 and −4 a rearrangement reached the far half of the cell. Started from the same rearrangement, the perfect supercell gains nothing that matters in PBEsol, so the rearrangement is the defect's own, and reaches too far for this cell. The study goes on without counting those runs of the defect, so none of the numbers below is settled.", "Our DFT code then relaxed the perfect cell and 20 of the defect's structures in HSE06, on the same lattice but without dispersion forces. The perfect cell's atoms moved by up to 0.03 Å, which gained 0.04 eV, and the defect's structures were given the same moves beforehand. The valence-band top and the gap of 2.29 eV are HSE06's by our DFT code for the crystal's own cell, whose atoms were relaxed likewise, but on a k-mesh and with its symmetry kept. That widened the gap by 0.02 eV.", "At each structure's end our DFT code searched for a lower electronic state, with the net spin free. The atoms were held in that search, so it can miss a state that is lower only once they have moved. At a charge of +3 the state that counts is that search's, with three unpaired electrons, and lies 0.89 eV below the state with one unpaired electron from which the search began, which is part of its gain on relaxing.", "It takes more than one electron at once, but there the charge −2 lies 0.02 eV higher and −3 lies 0.04 eV higher, so near that a negative U isn't shown.", "At a charge of +3, with three unpaired electrons and 83% of the atoms' spin on one Mo, it has 6 Se at 2.56 to 2.87 Å, and 2 Se atoms have moved 0.8 to 0.9 Å towards it. At a charge of +2, with two unpaired electrons and 82% of the atoms' spin on one Mo, it has 2 Ge at 2.57 to 2.68 Å, 4 Se at 2.62 to 2.68 Å and 2 As at 2.82 to 3.11 Å. At a charge of +1, with one unpaired electron and 82% of the atoms' spin on one Mo, it has 2 Ge at 2.41 to 2.55 Å, 4 Se at 2.63 to 2.71 Å and 1 As at 2.72 Å. At a charge of 0, with two unpaired electrons and 82% of the atoms' spin on one Mo, it has 2 Ge at 2.46 to 2.53 Å, 4 Se at 2.54 to 2.77 Å and 1 As at 2.64 Å, and one As atom has moved 0.9 Å away from it. At a charge of −1, with one unpaired electron and 79% of the atoms' spin on one Mo, it has 2 Ge at 2.43 to 2.49 Å, 4 Se at 2.52 to 2.75 Å and 1 As at 2.67 Å, and one As atom has moved 0.9 Å away from it.", "The defect's own relaxation in HSE06 gained 0.06 eV at +6, 0.04 eV at +5, 0.03 eV at +4, 0.91 eV at +3, 0.04 eV at +2, 0.04 eV at +1, 0.03 eV at 0, 0.04 eV at −1, 0.02 eV at −2, 0.03 eV at −3 and 0.04 eV at −4.", "At a charge of +2 the defect can capture an electron from the conduction-band bottom, which frees 1.37 eV. Its luminescence isn't settled, since its levels aren't, so these numbers are only for information. The atoms then move, by 6.3 amu^½ Å in mass-weighted distance, and give 0.19 eV to phonons, so the emission peaks at 1.18 eV. Of that relaxation, 0.03 eV is the correction for the cell's size, mostly for the ions' polarisation beyond it. The motion and its forces are only those within the cell. By the forces that set off that motion, the phonons' mean energy is 21 meV, and so the Huang–Rhys factor is 9.3. That makes the band 0.15 eV wide at half its height in the cold, and 0.24 eV at 300 K. The two states' parabolas cross 1.8 eV up, which is the classical barrier to capture without light. Any error in HSE06's gap passes into these energies.", "At a charge of +6, +5, +4, +3, +2, 0, −2 and −4 at least one starting structure didn't settle, or moved atoms too far out for this cell, and is left out. Where Mo has a partly filled d or f shell, its levels are less sure, since its starting structures and spins come from semilocal functionals, and a hybrid too can misplace such a shell. That near the conduction-band bottom, and at so high a charge, (−1/−4) may not lie in the gap at all, given the error of the correction for the cell's size.", "These further numbers aren't settled. States at a charge of +6, +3, −2 and −4 aren't counted, since a rearrangement reached the far half of the cell before the hybrid's own relaxation."], "on DD-RSH-CAM": ["The defect's levels aren't settled, since at a charge of +6, +3, −2 and −4 a rearrangement reached the far half of the cell. Started from the same rearrangement, the perfect supercell gains nothing that matters in PBEsol, so the rearrangement is the defect's own, and reaches too far for this cell. The study goes on without counting those runs of the defect, so none of the numbers below is settled.", "Our DFT code then relaxed the perfect cell and 20 of the defect's structures in DD-RSH-CAM, on the same lattice but without dispersion forces. The perfect cell's atoms moved by up to 0.02 Å, which gained 0.03 eV, and the defect's structures were given the same moves beforehand. The valence-band top and the gap of 2.46 eV are DD-RSH-CAM's by our DFT code for the crystal's own cell, whose atoms were relaxed likewise, but on a k-mesh and with its symmetry kept. That widened the gap by 0.01 eV. DD-RSH-CAM's share of exact exchange falls from 100% at short range to 12% at long range, which is the inverse of the crystal's electronic permittivity, and is half way between at 0.4 Å.", "At each structure's end our DFT code searched for a lower electronic state, with the net spin free. The atoms were held in that search, so it can miss a state that is lower only once they have moved. At a charge of +3 the state that counts is that search's, with three unpaired electrons, and lies 1.06 eV below the state with one unpaired electron from which the search began, which is part of its gain on relaxing.", "That puts (+4/+2) 2.17 eV, (+2/+1) 1.40 eV, (+1/0) 1.04 eV, (0/−1) 0.50 eV, (−1/−2) 0.36 eV, (−2/−3) 0.23 eV and (−3/−4) 0.12 eV below HSE06's conduction-band bottom.", "At a charge of +3, with three unpaired electrons and 85% of the atoms' spin on one Mo, it has 6 Se at 2.57 to 2.82 Å, and 2 Se atoms have moved 0.8 to 0.9 Å towards it. At a charge of +2, with two unpaired electrons and 85% of the atoms' spin on one Mo, it has 2 Ge at 2.59 to 2.70 Å, 4 Se at 2.61 to 2.68 Å and 2 As at 2.82 to 3.13 Å. At a charge of +1, with one unpaired electron and 84% of the atoms' spin on one Mo, it has 2 Ge at 2.45 to 2.58 Å, 4 Se at 2.67 to 2.71 Å and 1 As at 2.74 Å. At a charge of 0, with two unpaired electrons and 84% of the atoms' spin on one Mo, it has 2 Ge at 2.47 to 2.54 Å, 4 Se at 2.54 to 2.77 Å and 1 As at 2.65 Å, and one As atom has moved 0.9 Å away from it. At a charge of −1, with one unpaired electron and 78% of the atoms' spin on one Mo, it has 2 Ge at 2.44 to 2.49 Å, 4 Se at 2.53 to 2.74 Å and 1 As at 2.67 Å, and one As atom has moved 0.9 Å away from it.", "The defect's own relaxation in DD-RSH-CAM gained 0.06 eV at +6, 0.20 eV at +5, 0.03 eV at +4, 1.09 eV at +3, 0.04 eV at +2, 0.08 eV at +1, 0.03 eV at 0, 0.04 eV at −1, 0.02 eV at −2, 0.03 eV at −3 and 0.04 eV at −4.", "At a charge of +2 the defect can capture an electron from the conduction-band bottom, which frees 1.41 eV. Its luminescence isn't settled, since its levels aren't, so these numbers are only for information. The atoms then move, by 5.1 amu^½ Å in mass-weighted distance, and give 0.21 eV to phonons, so the emission peaks at 1.20 eV. Of that relaxation, 0.04 eV is the correction for the cell's size, mostly for the ions' polarisation beyond it. The motion and its forces are only those within the cell. By the forces that set off that motion, the phonons' mean energy is 21 meV, and so the Huang–Rhys factor is 10. That makes the band 0.15 eV wide at half its height in the cold, and 0.25 eV at 300 K. The two states' parabolas cross 1.7 eV up, which is the classical barrier to capture without light. Any error in DD-RSH-CAM's gap passes into these energies.", "At a charge of +6, +5, +4, +3, +2, 0, −2 and −4 at least one starting structure didn't settle, or moved atoms too far out for this cell, and is left out. Where Mo has a partly filled d or f shell, its levels are less sure, since its starting structures and spins come from semilocal functionals, and a hybrid too can misplace such a shell. That near the conduction-band bottom, and at so high a charge, (−2/−3) and (−3/−4) may not lie in the gap at all, given the error of the correction for the cell's size.", "These further numbers aren't settled. States at a charge of +6, +3, −2 and −4 aren't counted, since a rearrangement reached the far half of the cell before the hybrid's own relaxation."]}, "run_times": ["HSE06 single point, with a search for lower states, in our DFT code, 2 runs (48 to 49 atoms): 125 to 498 s each on 8 vCPUs (AMD EPYC, Intel Xeon).", "HSE06 relaxation, with a search for lower states, in our DFT code, 22 runs (48 to 49 atoms): 120 to 1,904 s each on 8 vCPUs (AMD EPYC, Intel Xeon).", "HSE06 band edges of the host in our DFT code (24 atoms): 22 s on 16 vCPUs (AMD EPYC).", "HSE06 relaxation of the host's own cell in our DFT code (24 atoms): 262 s on 8 vCPUs (Intel Xeon).", "HSE06 band edges of the host in our DFT code (24 atoms): 145 s on 8 vCPUs (Intel Xeon).", "DD-RSH-CAM single point, with a search for lower states, in our DFT code, 2 runs (48 to 49 atoms): 179 to 466 s each on 8 vCPUs (AMD EPYC).", "DD-RSH-CAM relaxation, with a search for lower states, in our DFT code, 22 runs (48 to 49 atoms): 178 to 6,270 s each on 8 vCPUs (AMD EPYC, Intel Xeon).", "DD-RSH-CAM band edges of the host in our DFT code (24 atoms): 45 s on 16 vCPUs (AMD EPYC).", "DD-RSH-CAM relaxation of the host's own cell in our DFT code (24 atoms): 362 s on 8 vCPUs (Intel Xeon).", "DD-RSH-CAM band edges of the host in our DFT code (24 atoms): 157 s on 8 vCPUs (Intel Xeon)."]}